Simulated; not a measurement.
{"formula": "LiV3Co4Sb4", "space_group": "I-42m", "property": "band gap", "method": {"name": "HSE06, without phonons or spin–orbit coupling, but for the values that name the coupling", "program": "dft", "known_error": "In our tests on eight compounds of Cr, Fe, Co or Ni without moments, HSE06's gap was always wider than the measured one, by 0.5 to 2.3 eV, about as much as it lay above plain r²SCAN's."}, "notes": ["The change that spin–orbit coupling makes to the gap is from HSE06 made self-consistent with it.", "Coordinates of k are in the reciprocal axes of the conventional cell."], "values": {"band_gap_eV": 1.27, "gap_type": "indirect", "valence_top_at": "zone-boundary point k = (0.5, 0.5, 0)", "conduction_bottom_at": "zone-boundary point k = (0, 0, 1)", "least_direct_gap_eV": 1.68, "least_direct_gap_at": "zone-boundary point k = (0.5, 0.5, 0)", "band_gap_with_spin_orbit_eV": 1.22, "least_direct_gap_with_spin_orbit_eV": 1.65}, "structure": {"cell": {"a": 5.76, "c": 11.497}, "sites": [["Li", "2a", 0, 0, 0], ["V", "2b", 0, 0, 0.5], ["V", "4d", 0, 0.5, 0.25], ["Co", "8i", 0.2326, 0.2326, 0.369], ["Sb", "4c", 0, 0.5, 0], ["Sb", "4e", 0, 0, 0.2373]], "relaxed_in": "r²SCAN", "starting_structure": "a calculated one from the Open Quantum Materials Database"}, "ground_state": {"method": "r²SCAN", "program": "dft", "energy_above_hull_meV_per_atom": 0, "band_gap_eV": 0.65, "band_gap_with_spin_orbit_eV": 0.64, "magnetic_order": "none"}, "run_times": {"this_property": ["HSE06 single point with band energies (12 atoms, 75 k-points, bands at 5 k-points): 46 s on 16 vCPUs (Intel Xeon).", "HSE06 single point (12 atoms, 16 k-points): 11 s on 16 vCPUs (Intel Xeon).", "HSE06+SOC single point (12 atoms, 16 k-points): 95 s on 16 vCPUs (Intel Xeon).", "Together these used 41 vCPU-minutes."]}}